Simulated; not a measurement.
{"formula": "FeGeOTe", "space_group": "P2_12_12_1", "property": "altermagnetism and spin splitting", "method": {"name": "r²SCAN", "program": "dft", "known_error": "Its classing of a given order agreed with a second analysis for all 137 antiferromagnets in our tests, and r²SCAN overstated the largest splitting by 40% in the one metal that we set against photoemission (Yang et al., arXiv:2405.12575)."}, "notes": ["The remaining notes are on the crystal's structure and ground state.", "r²SCAN can choose the wrong magnetic order, or give one to a crystal that really has none."], "caution": "The crystal's structure or ground state is in some doubt; see the notes after the results.", "values": {"is_altermagnet": true, "largest_spin_moment_within_a_sphere_μB": 3.03, "wave_type": "d", "mean_splitting_in_the_top_1_eV_of_filled_states_eV": 0.025, "mean_splitting_in_the_bottom_1_eV_of_empty_states_eV": 0.027, "largest_splitting_in_those_filled_states_eV": 0.175, "is_clearly_below_other_sorts_of_order": true, "best_other_order_less_best_altermagnet_meV_per_magnetic_atom": 21}, "structure": {"cell": {"a": 5.89, "b": 6.709, "c": 8.374}, "sites": [["Fe", "4a", 0.0305, 0.1964, 0.0041], ["Ge", "4a", 0.0632, 0.6468, 1.026], ["O", "4a", 0.2375, 0.4178, 1.0142], ["Te", "4a", 0.255, 0.0178, 0.749]], "relaxed_in": "r²SCAN", "starting_structure": "a calculated one from the Open Quantum Materials Database"}, "ground_state": {"method": "r²SCAN", "program": "dft", "energy_above_hull_meV_per_atom": 229, "magnetic_order": "antiferromagnetic"}, "notes_on_the_results": {"notes": ["In the calculated order, spins are opposed in all of the Fe–Fe pairs at 3.03 Å. The real crystal's pattern can be another.", "It is an altermagnet, of d-wave type. No translation or inversion takes one spin's atoms to the other's, but a twofold screw rotation does. So the two spins' bands are split, with a sign that changes across two surfaces through Γ. Of the orders that were searched, the best that isn't an altermagnet lies 21 meV per Fe higher. That compares the best order of each sort on the structure and k-points of the search's rougher runs, and so leaves out what each gains by relaxing. An order that alternates from cell to cell is no altermagnet. For each of the 7 distinct ways to double the cell, the one that is most like this order was also run, with no atom moved from this order's own relaxed structure. The lowest of those, which alternates across the (110) planes, lies 21 meV per Fe higher. The energy that is given for the best other order counts the lowest of the doubled cells too.", "The splittings leave out spin–orbit coupling, and are between each band and the same band of the other spin at its k-point. A mean splitting is over a mesh of 251 k-points that is skewed to keep off the planes where symmetry allows no splitting. The largest splitting found in the top 1 eV of the filled states is 0.18 eV, between −1.01 and −0.83 eV from the valence top, at a point near k = (0.43, 0, 0.25). Bands are paired in order of energy, which understates a splitting where they cross. Here k is in the reciprocal axes of the conventional cell.", "The remaining notes are on the crystal's structure and ground state.", "Without a U, the gap in r²SCAN of a compound with moments on an open d shell can be several times too narrow."]}, "run_times": {"this_property": ["r²SCAN single point with band energies (16 atoms, 120 k-points, bands at 125 k-points, spin-polarised): 62 s on 16 vCPUs (AMD EPYC).", "r²SCAN single point, 8 runs (spin-polarised): from 16 s (16 atoms, 64 k-points) to 40 s (32 atoms, 32 k-points) on 16 vCPUs (AMD EPYC), summing to 3.5 min.", "Together these used 72 vCPU-minutes."]}}